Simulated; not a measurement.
{"formula": "Ca2(O2)F2", "space_group": "C2/m", "property": "surface energy and band edges", "of": {"face": "(1 1 -1)", "termination": "F, with O at 0.39 Å beneath it as cut"}, "method": {"name": "r²SCAN on a slab, with HSE06 for the band edges that are marked so", "program": "dft", "known_error": "In our tests on ten faces, ionisation energies were on average 0.4 eV off in HSE06 and 0.8 in r²SCAN, and up to 1.1 and 1.7 too low (MgO), and seven faces' affinities 0.3 and 0.4 eV off on average, and up to 0.9 and 1.2; the surface energy is untested."}, "notes": ["The band edges are the crystal's own, and leave out the face's states in the gap.", "The cut breaks 7.8 Ca–F (2.34 Å) and 7.8 Ca–O (2.42 Å) bonds per nm², for the two new faces together.", "The slab is bare and stoichiometric. A learned potential (PET-OMat) chose its cut and starting positions, from which r²SCAN relaxed it, with its middle held. A reconstruction may have been missed.", "The remaining notes are on the crystal's structure and ground state.", "The gap in r²SCAN is typically 20 to 30% too narrow, by our tests."], "structure": {"cell": {"a": 6.399, "b": 3.93, "c": 6.289, "beta": 97.87}, "sites": [["Ca", "4i", 0.2046, 0, 0.254], ["O", "4i", 0.4294, 0, 0.5849], ["F", "4i", 0.1573, 0, 0.8716]], "relaxed_in": "r²SCAN", "starting_structure": "a calculated one from the Open Quantum Materials Database", "slab": {"atoms": 42, "thickness_A": 21.3, "surface_cell": {"a": 3.75, "b": 6.94, "gamma": 82.0}}}, "values": {"surface_energy_J_per_m2": 0.55, "ionisation_energy_eV": 5.43, "electron_affinity_eV": 1.2, "ionisation_energy_hse06_eV": 6.31, "electron_affinity_hse06_eV": 0.5, "gap_at_face_eV": 3.91, "filled_surface_states_above_valence_top_eV": 0.32, "tensile_surface_stress_averaged_over_directions_N_per_m": 1.7, "outer_atoms_move_out_from_slab_middle_A": {"F": -0.02}}, "ground_state": {"method": "r²SCAN", "program": "dft", "energy_above_hull_meV_per_atom": 5, "magnetic_order": "none"}, "run_times": {"this_property": ["The learned potential PET-OMat, first guess at the structure, which DFT may not use (6 atoms): 7 s on 4 vCPUs (AMD EPYC).", "The learned potential PET-OMat, screening and relaxations of candidate slabs, 3 runs (at most 128 atoms): from 40 s (1 face) to 2.2 min (12 faces) on 16 vCPUs, summing to 3.7 min.", "r²SCAN relaxation in a fixed cell (12 atoms, 25 k-points, cell with vacuum, 4 steps): 12 s on 4 vCPUs (AMD EPYC).", "r²SCAN relaxation in a fixed cell, 5 runs (cell with vacuum): from 5 s (18 atoms, 25 k-points, 2 steps) to 21 s (42 atoms, 15 k-points, 3 steps) on 16 vCPUs (AMD EPYC), summing to 72 s.", "r²SCAN single point, 8 runs: from 6 s (6 atoms, 144 k-points) to 27 s (30 atoms, 8 k-points, cell with vacuum) on 4 vCPUs (AMD EPYC), summing to 1.9 min.", "r²SCAN single point, 4 runs (cell with vacuum): from 14 s (30 atoms, 18 k-points) to 20 s (42 atoms, 24 k-points) on 16 vCPUs (AMD EPYC), summing to 70 s.", "r²SCAN single point with band energies, 3 runs (cell with vacuum): from 7 s (18 atoms, 36 k-points, bands at 34 k-points) to 49 s (42 atoms, 24 k-points, bands at 35 k-points) on 16 vCPUs (AMD EPYC), summing to 94 s.", "r²SCAN single point with band energies, 2 runs (6 atoms, bands at 1 k-point): 5 s (64 k-points) and 5 s (108 k-points) on 4 vCPUs (AMD EPYC).", "HSE06 single point with band energies (6 atoms, 64 k-points, bands at 4 k-points): 7 s on 16 vCPUs (AMD EPYC).", "HSE06 single point, 3 runs (cell with vacuum): from 11 s (12 atoms, 16 k-points) to 36 s (30 atoms, 8 k-points) on 16 vCPUs (AMD EPYC), summing to 79 s.", "Together these used 2.6 vCPU-hours.", "These runs were for 3 cuts of its faces together."]}}